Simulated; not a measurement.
{"formula": "CrVO4", "space_group": "Cmcm", "property": "band gap and magnetic moments under pressure", "method": {"name": "r²SCAN+U (U = 1 eV on Cr and 1 eV on V), from cells of slightly less and more volume with the shape and atoms relaxed, at 0 K", "program": "dft", "known_error": "In our tests of r²SCAN on nine mostly stiff crystals without moments, the gap's dE/d ln V was on average 1.0 eV from the measured one and its dE/dP 7 meV per GPa, though a soft crystal's error per GPa can be many times that, and those tests say nothing of a magnet's slopes."}, "notes": ["The remaining notes are on the crystal's structure and ground state.", "In our tests on oxides, the gap in r²SCAN with a U missed measured ones by 0.5 eV on average, and was about as often too wide as too narrow.", "r²SCAN+U can choose the wrong magnetic order, or give one to a crystal that really has none."], "values": {"gap_slope_with_pressure_meV_per_GPa": -11.1, "gap_slope_with_log_volume_eV": 1.15, "least_direct_gap_slope_with_log_volume_eV": 1.45, "log_moment_slope_with_log_volume": 0.19, "hydrostatic_bulk_modulus_GPa": 103}, "measured": ["Measured: bulk modulus 63 GPa (orthorhombic CrVO4-type (phase III), 300 K, high-pressure powder XRD).", "Measured: bulk modulus 63 GPa (CrVO4-type).", "Measured on CrVO4 (phase II): pressure slope of the gap 1.9 meV/GPa (optical absorption)."], "structure": {"cell": {"a": 5.57, "b": 8.249, "c": 6.014}, "sites": [["Cr", "4a", 0, 0, 0], ["V", "4c", 0, 0.3561, 0.25], ["O", "8f", 0, 0.2362, 0.0297], ["O", "8g", 0.2349, 0.9787, 0.25]], "relaxed_in": "r²SCAN+U (U = 1 eV on Cr and 1 eV on V)", "starting_structure": "a measured one from the Crystallography Open Database"}, "ground_state": {"method": "r²SCAN+U", "program": "dft", "energy_above_hull_meV_per_atom": 0, "band_gap_eV": 2.44, "magnetic_order": "antiferromagnetic"}, "notes_on_the_results": {"notes": ["With 2% less and more volume (steps of 0.02 in ln V), and the shape and atoms relaxed, in the same magnetic order, the pressure changes by +2.11 and −2.01 GPa, which is a bulk modulus of 103 GPa. Each 1% of volume changes a by 0.10%, b by 0.47% and c by 0.43%.", "The r²SCAN+U gap changes by −23 meV when squeezed and by +23 meV when stretched, so dE/d ln V is 1.15 eV and dE/dP is −11.1 meV per GPa.", "The least direct gap changes by −29 meV when squeezed and by +29 meV when stretched, so its dE/d ln V is 1.45 eV and its dE/dP is −14.0 meV per GPa.", "The integral of the spin density's size, which is 0.51 μB per atom, changes by −0.38% when squeezed and by +0.38% when stretched, so d ln m/d ln V is 0.19."]}, "run_times": {"this_property": ["r²SCAN+U relaxation in a fixed cell, 6 runs (12 atoms, 288 k-points, spin-polarised): from 14 s (1 step) to 28 s (5 steps) on 16 vCPUs (AMD EPYC), summing to 2.0 min.", "r²SCAN+U single point with band energies, 3 runs (12 atoms, 288 k-points, bands at 72 k-points, spin-polarised): 9 to 18 s each on 16 vCPUs (AMD EPYC), summing to 42 s.", "Together these used 43 vCPU-minutes."]}}